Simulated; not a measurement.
{"step": "HCHO* → CH2* + O*", "covered_by": "chd*, 3 in the cell, or 1.9 a nm²", "abbreviations": {"chd": "1,3-cyclohexadiene, C6H8"}, "face": "Ru(0001)", "about": "Part of a network of reactions for the thermal atomic layer deposition of Ru on itself. The slab was cut from the crystal at rev-vdW-DF2's lattice (a = 2.711, c = 4.276 Å), and is 6.4 Å thick, with its lowest 50% of atoms held. In rev-vdW-DF2's tests of this slab with Cl, CO and an adatom, a finer k-mesh than the energies' moved an energy of adsorption by up to 0.01 eV (0.5%), a wider cell (where the site was the same) by 0.01 eV (0.6%), and more held layers by 0.07 eV (3.3%), where the percentages are of those energies' mean size.", "method": "Plane-wave PAW DFT in our DFT code. rev-vdW-DF2 made the structures and vibrations, from starts that learned potentials proposed, and r²SCAN+rVV10, optB88-vdW and RPBE are single points on those structures. optB88-vdW is close kin to rev-vdW-DF2, so their agreement shows little. RPBE has no dispersion, so it binds large fragments too weakly, to the slab and to each other. A star marks what is adsorbed. Energies are electronic, with no zero-point energy unless they say so. PET-MAD ran with D3 dispersion. The slab is Ru100, with its lowest 50 atoms held, in a cell of 1.59 nm² by 22.5 Å, with a dipole correction. Its k-mesh is 2×2 shifted for structures and 3×3 shifted for energies, which are extrapolated from a Gaussian smearing of 0.2 eV. Each energy had a search for lower electronic states. rev-vdW-DF2's also tested for a magnet, and the other methods have spin only where it found one. In a bond or a structure the slab's atoms are marked (s) and the layer's (l), and z is from the slab's highest atom under the layer alone. Atoms count as bonded within 1.22 times the sum of their covalent radii plus 0.1 Å, and hollows of different stacking aren't told apart. Wavenumbers are with the slab held still, so by the reduced mass the stretch of a bond to one of its atoms is too low, by up to about half where that atom is much the lighter. The layer is held still too, so the stretch of a heavy atom's bond to one of its light atoms can be several times too low. The layer's copies are spectators, and whatever the equation names is added to them. Every structure has that same count, which stay whole on the slab but are arranged anew, and its energy is taken against the layer alone, as its own search arranged it, which needn't be the lowest way. What is added can squeeze the spectators into the rest of a small cell, which can cost more than on a wide face at this coverage. Only a metal atom that is added, bare or in a complex, may bond to spectators, and not if one of its ligands is their like. Any other bond to one counts as another species, and so as another step. Whether such a layer would form, or last at a process's temperature, isn't tested here. Each reactant and product is at its lowest found, in a cell of its own with the whole layer.", "the_layer_alone_in_rev-vdW-DF2": {"copies_by_their_bonds": {"C to 1 Ru (×3); C to 2 Ru; H to 1 Ru": 3}}, "search": "The learned potential PET-MAD began 18 scans and 40 guesses with the bonds half made, tried tops in 112 further arrangements of the spectators, and refined the lowest. DFT tried 3 of its lowest paths, and a lower one may exist. Moves between sites, of the spectators too, are taken to be faster than the step.", "known_errors": ["Against 15 barriers of small molecules on Ru, Rh, Ir and NiAl, derived from measurements (three are those of functionals that match molecular beams, one of them RPBE), the mean absolute error was 0.41 eV (46% of the mean size) in rev-vdW-DF2, 0.50 (55%) in r²SCAN+rVV10, 0.35 (39%) in optB88-vdW and 0.16 (18%) in RPBE. On average rev-vdW-DF2 put the 7 from the gas 0.56 eV (77%) too low, the 5 splittings on the surface 0.29 eV (31%) too low and the 3 recombinations 0.28 eV (22%) too high. In rev-vdW-DF2, 29 differences between them of over 0.2 eV (0.87 on average) were 58% off, and 86% had the right sign. So rev-vdW-DF2 missed our pass mark (0.2 eV and 25%, with differences under 50% off and 85% right in sign). RPBE met it. Trends between faces are barely tested. No measured case had a halogen, a precursor or a large ligand, or was on Mo or a silicide.", "That check is of clean faces. Among spectators only two values were checked, water's binding among O on Ru and CO's barrier to burning among O on Rh (with 0.44 of a layer, against the measured 0.5), and the mean absolute error was 0.18 eV (20% of the mean size) in rev-vdW-DF2, 0.33 (37%) in r²SCAN+rVV10, 0.18 (21%) in optB88-vdW and 0.27 (30%) in RPBE. These are too few for a pass.", "A lower arrangement may exist. A fragment that is no step's reactant has seldom had such a start.", "Of 161 random states and tops on covered faces, a search twice as long from another seed found one lower by over 0.1 eV for 29 (18%), by 1.12 eV at most, and only a higher one for 25. It found one for 1 of the 2 that had none.", "In 14 random cases with no spin in the narrower cells, VASP's r²SCAN+rVV10 gave the saddles' heights over their two ends within 0.008 eV of this program's on average (1.0% of their mean size), and 0.04 eV at worst."], "outcome": "The top is a saddle that was converged on DFT's forces, with a negative curvature along its mode. DFT relaxations from its two sides gave the structures before and after it. Those could stop at 0.05 eV/Å, so either may be a shelf and no true minimum.", "top_above_the_reactants_eV": {"covered": {"rev-vdW-DF2": 0.87, "r²SCAN+rVV10": 0.93, "optB88-vdW": 0.94, "RPBE": 0.95, "range": "0.08 eV, 9% of their mean size (0.07 eV without RPBE)"}, "clean": {"rev-vdW-DF2": 0.83, "r²SCAN+rVV10": 0.89, "optB88-vdW": 0.82, "RPBE": 0.85}}, "top_above_the_free_molecule_eV": {"covered": {"rev-vdW-DF2": -0.56, "r²SCAN+rVV10": -0.63, "optB88-vdW": -0.52, "RPBE": 0.44, "range": "1.07 eV, 199% of their mean size (0.11 eV without RPBE)", "signs": "differ, but only by RPBE's"}, "clean": {"rev-vdW-DF2": -0.56, "r²SCAN+rVV10": -0.72, "optB88-vdW": -0.54, "RPBE": 0.26}}, "top_above_the_products_eV": {"covered": {"rev-vdW-DF2": 1.97, "r²SCAN+rVV10": 2.22, "optB88-vdW": 1.9, "RPBE": 1.86, "range": "0.36 eV, 18% of their mean size (0.32 eV without RPBE)"}, "clean": {"rev-vdW-DF2": 2.01, "r²SCAN+rVV10": 2.24, "optB88-vdW": 1.9, "RPBE": 1.87}}, "reaction_energy_eV": {"covered": {"rev-vdW-DF2": -1.1, "r²SCAN+rVV10": -1.29, "optB88-vdW": -0.95, "RPBE": -0.92, "range": "0.37 eV, 35% of their mean size (0.34 eV without RPBE)", "signs": "agree"}, "clean": {"rev-vdW-DF2": -1.17, "r²SCAN+rVV10": -1.35, "optB88-vdW": -1.08, "RPBE": -1.02}}, "rise_of_the_top_from_the_clean_face_eV": {"rev-vdW-DF2": 0.0, "r²SCAN+rVV10": 0.09, "optB88-vdW": 0.03, "RPBE": 0.18, "range": "0.18 eV, of values near zero (0.09 eV without RPBE)", "signs": "too near zero to tell"}, "rates": {"about": "By transition-state theory, at kT/h over the highest in free energy of the top and the two sides, with no tunnelling, diffusion or count of equivalent paths. Where two fragments meet, a constant is per site, and is to be multiplied by both coverages. The adsorbate's atoms vibrate harmonically on a rigid slab, with imaginary modes and those under 50 cm⁻¹ raised to that, which understates the entropy of what is loosely bound. They leave out the layer's own vibrations and the entropy of its arrangements.", "°C": [200, 300, 400], "forward": {"rev-vdW-DF2_zero_point_change_to_the_top_eV": -0.1, "rev-vdW-DF2_prefactor_over_the_top_at_300_°C_per_s": "7.7e+12", "log10_rate_constant_per_s": {"rev-vdW-DF2": [4.6, 6.1, 7.2], "r²SCAN+rVV10": [4.0, 5.6, 6.7], "optB88-vdW": [3.9, 5.5, 6.7], "RPBE": [3.8, 5.5, 6.6], "range": [0.8, 0.6, 0.6], "range_without_RPBE": [0.7, 0.6, 0.5]}}, "backward": {"rev-vdW-DF2_zero_point_change_to_the_top_eV": 0.02, "rev-vdW-DF2_prefactor_over_the_top_at_300_°C_per_s": "1.2e+13", "log10_rate_constant_per_s": {"rev-vdW-DF2": [-8.2, -4.4, -1.8], "r²SCAN+rVV10": [-10.8, -6.6, -3.7], "optB88-vdW": [-7.4, -3.8, -1.2], "RPBE": [-7.0, -3.5, -1.0], "range": [3.8, 3.1, 2.7], "range_without_RPBE": [3.4, 2.8, 2.5]}}, "from_the_gas": {"about": "Of an ideal gas that is trapped at every collision, and then either leaves or takes this step, on 15 sites a nm². It assumes a free way to where the path begins, which may be a ready hole in the layer, so the real chance may be orders of magnitude lower.", "collisions_per_site_and_s_at_10_Pa": [15000.0, 13000.0, 12000.0], "log10_chance_per_collision_if_the_way_in_is_free": {"rev-vdW-DF2": [0.0, 0.0, -0.2], "r²SCAN+rVV10": [0.0, 0.0, -0.1], "optB88-vdW": [0.0, -0.1, -0.3], "RPBE": [-8.8, -7.9, -7.3], "range": [8.8, 7.9, 7.2], "range_without_RPBE": [0.0, 0.1, 0.2]}}}, "in_rev-vdW-DF2": {"apart": {"HCHO*": "C to 1 Ru; O to 2 Ru", "CH2*": "C to 3 Ru; H to 1 Ru", "O*": "O to 3 Ru"}, "along_the_path": {"before": {"eV_against_the_top_on_the_structures_mesh": -0.66, "parting_C1–O4_Å": 1.37, "bonded": "C to 2 Ru; H to 1 Ru; O to 2 Ru"}, "top": {"eV_against_the_top_on_the_structures_mesh": 0.0, "parting_C1–O4_Å": 1.82, "bonded": "C to 2 Ru; H to 1 Ru; O to 2 Ru"}, "after": {"eV_against_the_top_on_the_structures_mesh": -1.78, "parting_C1–O4_Å": 2.88, "bonded": "C to 3 Ru; H to 1 Ru; O to 3 Ru"}}, "at_the_top": {"bonds_to_the_slab_Å": {"C1–Ru(s)": [2.06, 2.17], "H2–Ru(s)": [1.95], "O4–Ru(s)": [2.05, 2.1]}, "own_bonds_Å": {"C1–H2": 1.15, "C1–H3": 1.1}, "bader_charge_e": -0.91, "bader_charges_e": {"C1": -0.22, "H2": 0.04, "H3": 0.07, "O4": -0.8}, "work_function_eV": {"the_layer_alone": 3.68, "with_it": 3.82}, "wavenumbers_cm-1": "584i 168 257 297 468 498 598 733 896 1360 2404 3014", "to_the_nearest_spectators_Å": ["O4–H(l) 2.37", "O4–H(l) 2.85", "H3–H(l) 3.56"], "structure_Å": "C1 0.00 0.00 1.49; H2 0.08 1.11 1.78; H3 0.26 -0.58 2.39; O4 -1.82 0.01 1.45; Ru(s) -0.89 -0.98 -0.08; Ru(s) 0.52 1.38 -0.10; Ru(s) -2.22 1.35 -0.11; H(l) -3.90 0.73 2.35; H(l) -2.86 -2.24 2.86; H(l) 1.86 -3.76 2.41"}}, "notes": ["Some of the clean face's values are from a cell of another width."], "doubts": ["The barrier to getting through the layer from the gas has no estimate here, and may be what limits this step."], "run_times": ["a search for a fragment's layers with the learned potential PET-MAD (226 atoms): 4,389 s on 16 vCPUs (AMD EPYC).", "anneals by molecular dynamics, and relaxations with a learned potential, and not DFT (142 atoms): 111 s on one shared H100.", "relaxations with a learned potential, and not DFT (142 atoms): 1 s on one shared H100.", "rev-vdW-DF2 relaxation of a slab in our DFT code, 4 runs (142 atoms): 220 to 379 s each on 16 vCPUs (AMD EPYC).", "rev-vdW-DF2 single point on a slab in our DFT code, with a search for lower electronic states, 4 runs (142 to 146 atoms): 122 to 1,326 s each on 16 vCPUs (AMD EPYC, Intel Xeon).", "a search for a fragment's poses with the learned potential PET-MAD (104 atoms): 192 s on 16 vCPUs (AMD EPYC).", "a search for a step's saddles with the learned potential PET-MAD, 2 runs (104 to 146 atoms): 784 to 2,261 s each on 16 vCPUs (AMD EPYC, Intel Xeon).", "a search for a fragment's poses among spectators with the learned potential PET-MAD (146 atoms): 802 s on 16 vCPUs (Intel Xeon).", "rev-vdW-DF2 search for a saddle and its ends in our DFT code, with the learned potential PET-MAD choosing the steps (146 atoms): 3,121 s on 16 vCPUs (Intel Xeon).", "r²SCAN+rVV10 single point on a slab in our DFT code, with a search for lower electronic states, 2 runs (142 to 146 atoms): 384 to 492 s each on 16 vCPUs (AMD EPYC, Intel Xeon).", "optB88-vdW single point on a slab in our DFT code, with a search for lower electronic states, 2 runs (142 to 146 atoms): 143 to 168 s each on 16 vCPUs (Intel Xeon).", "RPBE single point on a slab in our DFT code, with a search for lower electronic states, 2 runs (142 to 146 atoms): 170 to 173 s each on 16 vCPUs (Intel Xeon).", "rev-vdW-DF2 force constants of an adsorbate by finite differences in our DFT code (146 atoms): 1,029 s on 16 vCPUs (Intel Xeon)."]}